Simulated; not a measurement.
{"formula": "Ba3MgTa2O9", "space_group": "P-3m1", "property": "relaxed structure and ground state", "method": {"name": "PBEsol", "program": "VASP 6.6.1", "in_general": "The crystal is relaxed with density functional theory in VASP, a plane-wave PAW code, using PBEsol, a GGA functional, with spin. DFT starts from a learned potential's guess (PET-MAD or PET-OMat) where that lies near the starting structure, and from the starting structure too where the guess goes far. A few collinear magnetic orders are tried wherever a moment survives, and the relaxation keeps the starting symmetry unless such an order lowers it. All this is at 0 K, for perfectly ordered crystals, without zero-point energy, spin–orbit coupling, a Hubbard U or long-range dispersion forces. VASP gives the energies, forces and stresses, and our own optimiser moves the atoms and the cell, with the stress corrected for the finite cutoff."}, "values": {"volume_Å3_per_atom": 13.51, "density_g_per_cm3": 7.72, "formation_energy_eV_per_atom": -3.116, "band_gap_eV": 3.35, "least_direct_gap_eV": 3.5, "magnetic_order": "none"}, "structure": {"cell": {"a": 5.754, "c": 7.071}, "sites": [["Ba", "1a", 0, 0, 0], ["Ba", "2d", "1/3", "2/3", 0.3368], ["Mg", "1b", 0, 0, 0.5], ["Ta", "2d", "1/3", "2/3", 0.8233], ["O", "3e", 0.5, 0, 0], ["O", "6i", 0.1712, 0.8288, 0.6747]], "relaxed_in": "PBEsol", "starting_structure": "a measured one from the Crystallography Open Database", "before_relaxation": {"space_group": "P-3m1", "cell": {"a": 5.774, "c": 7.094}, "sites": [["Ba", "1a", 0, 0, 0], ["Ba", "2d", "1/3", "2/3", 0.335], ["Mg", "1b", 0, 0, 0.5], ["Ta", "2d", "1/3", "2/3", 0.8224], ["O", "3e", 0.5, 0, 0], ["O", "6i", 0.1708, 0.8292, 0.6748]]}}, "measured": ["Measured at an unlisted temperature: a = 5.774 Å and c = 7.094 Å (Lufaso, Chemistry of Materials, 2004; COD 4000400). The relaxed volume is 1.0% smaller. In the measured cell, the relaxed fractional coordinates put every atom within 0.02 Å of its measured place."], "notes_on_the_results": {"notes": ["Relaxed Ba₃MgTa₂O₉: space group P-3m1, 15 atoms in the primitive cell, 13.51 Å³ per atom, 7.72 g/cm³", "Neighbours: Ba1 has 12 O (6 at 2.86 and 6 at 2.88 Å) [BaO₁₂ cuboctahedron]. Ba2 has 12 O (9 at 2.88 and 3 at 2.90 Å) [BaO₁₂ cuboctahedron]. Mg has 6 O at 2.11 Å [MgO₆ octahedron]. Ta has 6 O (3 at 1.93 and 3 at 2.08 Å) [TaO₆ octahedron]. O1 has 2 Ta at 2.08 Å (180° apart) and 4 Ba (2 at 2.88 and 2 at 2.90 Å). O2 has 1 Ta at 1.93 Å, 1 Mg at 2.11 Å and 4 Ba (1 at 2.86 and 3 at 2.88 Å). The shortest Ba–Ta distance is 3.44 Å and Ba–Mg 3.52 Å.", "Formation energy: −3.116 eV per atom, from bcc Ba (space group Im-3m), hcp Mg (space group P6_3/mmc), bcc Ta (space group Im-3m) and O₂ molecules.", "Magnetism: no moments survive from a start with parallel spins.", "Band gap (PBEsol): 3.35 eV, indirect, from A to Γ. The least direct gap is 3.50 eV, at Γ."]}, "run_times": {"this_calculation": ["VASP, PBEsol single point, 2 runs (15 atoms): 34 s (36 k-points, spin-polarised, light settings) and 35 s (135 k-points) on 32 vCPUs.", "The learned potential PET-OMat, finite-difference Hessian to precondition DFT's relaxation (15 atoms): 13 s on 4 vCPUs (AMD EPYC).", "VASP, PBEsol relaxation (15 atoms, 36 k-points, 3 steps): 47 s on 32 vCPUs (AMD EPYC).", "VASP, PBEsol single point with band energies (15 atoms, 4×4×4 k-mesh, bands at 46 k-points): 61 s on 32 vCPUs (AMD EPYC).", "Together these used 95 vCPU-minutes."]}}